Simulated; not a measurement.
{"formula": "Sc3GaO6", "space_group": "R-3", "property": "point defect", "of": {"defect": "Zr on Sc's site"}, "method": {"name": "HSE06 supercell at one k-point, with the atoms held where r²SCAN left them after a search in PBEsol, and corrected for its size", "program": "VASP 6.6.1, with our DFT code for the band gap and the permittivities, and pydefect 0.10.1 for the correction", "known_error": "Twenty donors' levels were 0.13 eV from measured ones on average, but the eight deeper than 0.1 eV were 0.3 off and the worst 1.2."}, "notes": ["Charges from +1 to −1 were calculated, in a supercell of 80 atoms whose images lie 10.2 Å apart. There, at one mean-value k-point, away from Γ, VASP relaxed eight defect structures with PBEsol, and then, with r²SCAN, the best at each charge that the defect held. A relaxation stops, often at its first step in the second functional, once it is predicted to gain under 4 meV more in the first or 8 meV in the second, and that gain is counted. One that runs out of steps may have up to 50 meV left. The size correction (after Kumagai and Oba) uses a static permittivity of 12.9 to 14.4 by axis.", "Only the nearest neighbours are listed, so longer bonds may be left out.", "The remaining notes are on the crystal's structure and ground state.", "The gap in r²SCAN is typically 20 to 30% too narrow, by our tests."], "caution": "Some of these results are doubtful; see the notes after them.", "values": {"host_band_gap_eV": 6.26, "stable_charges": [1, 0], "further_charges_may_be_stable": true, "transition_levels": [{"charges": "+1/0", "above_valence_band_eV": 5.68, "below_conduction_band_eV": 0.59}]}, "structure": {"cell": {"a": 8.773, "c": 10.228}, "sites": [["Sc", "18f", 0.0421, 0.2673, 0.2057], ["Ga", "3a", 0, 0, 0], ["Ga", "3b", 0, 0, 0.5], ["O", "18f", 0.0253, 0.2077, 0.4006], ["O", "18f", 0.0272, 0.1867, 0.8791]], "relaxed_in": "r²SCAN", "starting_structure": "a calculated one from the Alexandria database"}, "ground_state": {"method": "r²SCAN", "program": "our DFT code", "energy_above_hull_meV_per_atom": 11, "magnetic_order": "none"}, "notes_on_the_results": {"notes": ["VASP then ran HSE06 on three of the defect's structures and on the perfect cell, with the atoms held. Those are the states that were stable in r²SCAN or might become so, and the hybrid hasn't tested any other charge. The valence-band top is the perfect cell's highest level, moved by r²SCAN's step from its k-point to the true top, and the gap of 6.3 eV is HSE06's by our DFT code.", "As the Fermi level rises through the gap, the defect's charge goes from +1 to 0. (+1/0) lies 5.68 eV above the valence-band top and 0.59 eV below the conduction-band bottom. No negative state was found to be stable in the gap (but no starting structure put a second electron into the first one's distortion).", "Counting from the valence-band top, the study from r²SCAN's energies, in the same gap, has (+1/0) at 5.43 eV. That study's energy at a charge of 0 isn't plain r²SCAN's, whose self-interaction tends to spread a carrier. The trapped electron's energy is taken from its orbital, as calculated in the same structure without that carrier.", "At a charge of +1, it has 6 O at 2.04 to 2.16 Å, where Sc had 6 O at 2.05 to 2.18 Å. At a charge of 0, with one unpaired electron and 67% of the atoms' spin on one Zr, it has 6 O at 2.10 to 2.23 Å, where Sc had 6 O at 2.05 to 2.18 Å.", "With self-interaction taken out, the study in r²SCAN traps an electron 0.83 eV from the conduction-band bottom, at a charge of 0. Methods can differ by half an eV or more on such a carrier, even on one structure.", "Where Zr has a partly filled d or f shell, its levels are less sure, since its structures and spins are r²SCAN's, and a hybrid too can misplace such a shell. At a charge of −1 the extra electrons spread widely from each of the search's usual starting structures that settled in PBEsol, whose conduction band lies too low. A DX centre isn't ruled out.", "HSE06 often makes so wide a gap too narrow, by a few tenths of an eV or, in the widest, by over 2 eV, so levels may lie further from one edge or both than is given, and one just inside the true gap may be missed.", "The remaining notes are on the crystal's structure and ground state.", "Learned potentials relaxed some other structures of this formula and put them higher, and DFT didn't calculate them, so one may still be lower."]}, "run_times": {"this_property": ["Our DFT code, r²SCAN single point (20 atoms, 54 k-points): 9 s on 4 vCPUs (Intel Xeon Platinum 8259CL).", "Our DFT code, HSE06 single point with band energies (20 atoms, 3×3×3 k-mesh, bands at 4 k-points): 95 s on 16 vCPUs (Intel Xeon).", "Our DFT code, r²SCAN single point with band energies (20 atoms, 81 k-points, bands at 4 k-points): 8 s on 4 vCPUs (Intel Xeon 6975P-C).", "Our DFT code, r²SCAN DFPT Γ-point phonons, permittivity and Born charges with their ground state (20 atoms, 54 k-points, further k-points of its own for the field's response): 75 s on 4 vCPUs (AMD EPYC 9R45).", "pydefect, finite-size charge corrections, 15 runs: 2 to 3 s each on 4 vCPUs, summing to 34 s.", "Its runs, timed or not, include those on the perfect crystal, and the semilocal search for the defect's structures."]}}